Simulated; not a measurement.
{"formula": "La4Ni2Zn3", "space_group": "P2/m", "property": "surface energy and work function", "of": {"face": "(1 0 -1)", "termination": "Ni, with La at 0.55 Å beneath it as cut"}, "method": {"name": "r²SCAN on a slab", "program": "dft", "known_error": "In our r²SCAN tests, work functions were 0.2 eV too low on average and up to 0.7 (37 faces of 16 crystals), and five elements' mean surface energies within 21% of measurement; compounds' are untested."}, "notes": ["The slab has no spin, so any moment that Ni would take up at the face is left out.", "The surface stress is rough: in our test on one face of a metal, it went from 0.8 to 1.9 N/m with the mesh and the thickness.", "The slab is bare and stoichiometric. A learned potential (PET-OMat) chose its cut and starting positions, from which r²SCAN relaxed it, with its middle held. A reconstruction may have been missed, and no other thickness was tried."], "caution": "Some of these results are doubtful; see the notes after them.", "structure": {"cell": {"a": 7.291, "b": 3.791, "c": 7.914, "beta": 105.66}, "sites": [["La", "2m", 0.0777, 0, 0.7128], ["La", "2m", 0.3855, 0, 0.2013], ["Ni", "2n", 0.3431, 0.5, 0.8864], ["Zn", "1b", 0, 0.5, 0], ["Zn", "2n", 0.3163, 0.5, 0.5247]], "relaxed_in": "r²SCAN", "starting_structure": "a guess, made by putting other elements into another crystal's structure, and relaxing or resizing it with learned potentials", "slab": {"atoms": 27, "thickness_A": 18.1, "surface_cell": {"a": 3.79, "b": 9.2, "gamma": 90.0}}}, "values": {"surface_energy_J_per_m2": 0.84, "work_function_eV": 2.79, "tensile_surface_stress_averaged_over_directions_N_per_m": 0.3, "outer_atoms_move_out_from_slab_middle_A": {"Ni": -2.05}}, "ground_state": {"method": "r²SCAN", "program": "dft", "energy_above_hull_meV_per_atom": 2, "magnetic_order": "none"}, "notes_on_the_results": {"notes": ["Relaxing forms new Ni–Zn bonds of 2.66 Å in place of severed ones.", "It moves Ni atoms by up to 2.3 Å, so the values are of a face that has rearranged, and may no longer end as it was cut.", "The cut breaks 11.5 La–Ni (2.95 Å), 11.5 La–Zn (3.20 Å), 8.6 La–La (3.25 to 3.79 Å), 5.7 Ni–Zn (2.82 Å) and 2.9 Ni–Ni (2.50 Å) bonds per nm², for the two new faces together.", "Another cut of this face gives 0.87 J/m²."]}, "run_times": {"this_property": ["The learned potential PET-OMat, first guess at the structure, which DFT may not use (9 atoms): 8 s on 4 vCPUs (AMD EPYC).", "The learned potential PET-OMat, screening and relaxations of candidate slabs, 3 runs (at most 112 atoms): from 53 s (1 face) to 4.3 min (15 faces) on 16 vCPUs, summing to 6.1 min.", "r²SCAN relaxation in a fixed cell, 7 runs (cell with vacuum): from 35 s (18 atoms, 50 k-points, 5 steps) to 4.0 min (36 atoms, 30 k-points, 5 steps) on 16 vCPUs, summing to 13 min.", "r²SCAN single point, 13 runs: from 26 s (9 atoms, 1,080 k-points) to 96 s (54 atoms, 45 k-points, cell with vacuum) on 16 vCPUs, summing to 12 min.", "Together these used 8.5 vCPU-hours.", "These runs were for 7 cuts of its faces together."]}}